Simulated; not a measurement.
{"formula": "SrPtSi2", "space_group": "R-3m", "property": "optical response and colour of a metal", "method": {"name": "r²SCAN", "program": "dft", "known_error": "In our tests on 21 metals, its reflectance near 633 nm missed the measured one by 4 percentage points in the median, but by 19 to 28 in copper, TiN and AuAl₂, and in an earlier test by 38 in VN."}, "notes": ["The spectrum is that of independent particles, without local fields or spin–orbit coupling. The free electrons' damping isn't calculated, but taken as 0.1 eV. The transitions between bands are smeared by 0.1 eV, and their lifetimes, which would smooth peaks and dips, are left out.", "A reflectance is a flat surface's at normal incidence, and the colour is that of its mirror reflection in daylight. They and ε are means over polarisations. The film is free-standing and has that mean ε, and the sunlight is AM1.5G. The sphere is far smaller than the wavelength, and a value for a range is a mean over photon energy. The dip is the lowest clear local minimum from 390 to 750 nm, and its place is only rough.", "The lowest plasmon is taken as the first energy at which ε₁ rises through zero with an ε₂ under 2, or under 5 if that zero is sharp. The strongest peak of energy loss can lie far higher. Over 8 eV ε₁ often grazes zero, so the plasmon can be many eV wide, and another zero could have counted. Its energy hasn't been tested against measurement."], "structure": {"cell": {"a": 4.107, "c": 16.993}, "sites": [["Sr", "3a", 0, 0, 0], ["Pt", "3b", 0, 0, 0.5], ["Si", "6c", 0, 0, 0.2091]], "relaxed_in": "r²SCAN", "starting_structure": "a calculated one from the Alexandria database"}, "values": {"unscreened_plasma_energy_of_free_electrons_eV": 4.6, "least_unscreened_plasma_energy_over_polarisations_eV": 3.29, "polarisation_of_plasmon_and_onset": "across c", "lowest_plasmon_eV": 15.39, "interband_onset_eV": null, "reflectance_percent": {"450 nm": 30, "550 nm": 39, "633 nm": 41, "650 nm": 43}, "permittivity_at_633_nm": {"ε1": -0.41, "ε2": 9.6}, "dip_in_reflectance": {"wavelength_nm": 400, "reflectance_percent": 28}, "interband_ε2": {"0.5 eV": 19, "0.75 eV": 20, "1 eV": 17, "1.25 eV": 13, "1.5 eV": 12, "2 eV": 9.2, "3 eV": 5.9, "5 eV": 8.4}, "plasmonic_quality_−ε1/ε2_at_633_nm": 0.04, "colour_CIELAB": {"L*": 68, "a*": -2, "b*": 10, "C*": 10}, "sunlight_absorbed_by_an_opaque_piece_percent": 52, "daylight_through_a_10_nm_film_percent": 44, "width_of_hyperbolic_range_eV": 0.0, "absorption_of_a_small_sphere_in_water_um2_per_um3": {"400 to 700 nm": 22, "700 to 1350 nm": 9.7}, "mean_interband_ε2_from_800_to_2500_nm": 16}, "ground_state": {"method": "r²SCAN", "program": "dft", "energy_above_hull_meV_per_atom": 58, "magnetic_order": "none"}, "notes_on_the_results": {"notes": ["The free electrons' plasma energy is 4.60 eV (5.1 across c and 3.3 along c). The plasmon is given for light polarised across c, where the crystal conducts best. That polarisation's ε₁ first rises through zero at 2.70 eV, but with an ε₂ of 7.0 that is too damped to count as a plasmon. The lowest zero that is sharp, or has little loss, is the plasmon at 15.39 eV.", "Up to 8 eV, the mean ε₂ of the transitions between bands has local peaks of 20 at 0.7 eV and 9.2 at 4.8 eV. For light polarised across c, the ε₂ of the transitions between bands is already over 1 at 0.3 eV, the lowest energy that is looked at, so no onset is given. A clear window, in which it stays under 1 just above the plasmon, is looked for only where the plasmon lies under 5 eV.", "At 633 nm, by axis, ε is −1.5 + 11i across c and 1.7 + 5.9i along c. Depending on the polarisation, it reflects 47% across c and 29% along c, a contrast of 19 points by the unrounded values.", "Between 0.5 and 5 eV, a small sphere of it in water absorbs with its most prominent peak at 2.68 eV, where its cross-section for each volume is 27 μm² per μm³ and ε is −0.27 + 7.2i for the polarisation that absorbs most. By 5 eV that cross-section has risen further, to 48. The sphere's plasmon needs ε₁ near −3.5 and a small ε₂.", "From 1.16 eV to 2.70 eV, ε₁ is negative for one polarisation and positive for another, and that is the widest of several such stretches. But to count as hyperbolic it has to be larger in size than ε₂ in both, and no such range is 0.05 eV wide. Within that stretch it comes nearest at 1.53 eV, where ε is −3.6 + 14i across c and 2.3 + 9.0i along c.", "The remaining notes are on the crystal's structure and ground state.", "The crystal's relaxation began in space group C2/m with 4 atoms in the primitive cell, and ended within 0.03 Å of the higher symmetry of space group R-3m.", "Another structure of this formula, one from Alexandria in space group Cmcm, lies 45 meV per atom below the crystal."]}, "run_times": {"this_property": ["r²SCAN single point with independent-particle optics (4 atoms, 864 k-points, 54 bands, k·p interpolation between the k-points): 21 s on 4 vCPUs (Intel Xeon)."]}}